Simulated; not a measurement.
{"formula": "TiRu", "space_group": "Pm-3m", "property": "surface energy and work function", "of": {"face": "(1 1 1)", "termination": "half a plane of Ru, with Ti at 0.89 Å beneath it as cut"}, "method": {"name": "r²SCAN on a slab", "program": "dft", "known_error": "In our r²SCAN tests, work functions were 0.2 eV too low on average and up to 0.7 (37 faces of 16 crystals), and five elements' mean surface energies within 21% of measurement; compounds' are untested."}, "notes": ["The surface stress is rough: in our test on one face of a metal, it went from 0.8 to 1.9 N/m with the mesh and the thickness.", "The cut leaves half of one plane on each side, and a face that ends in a whole plane can have very different values.", "The cut breaks 36.8 Ti–Ru (2.66 Å), 18.4 Ru–Ru (3.07 Å) and 18.4 Ti–Ti (3.07 Å) bonds per nm², for the two new faces together.", "The slab is bare and stoichiometric. A learned potential (PET-OMat) chose its cut and starting positions, from which r²SCAN relaxed it. A reconstruction may have been missed, and no other thickness was tried."], "values": {"surface_energy_J_per_m2": 3.1, "work_function_eV": 3.83, "tensile_surface_stress_averaged_over_directions_N_per_m": 2.2, "outer_atoms_move_out_from_slab_middle_A": {"Ru": -0.34}}, "structure": {"cell": {"a": 3.066}, "sites": [["Ti", "1a", 0, 0, 0], ["Ru", "1b", 0.5, 0.5, 0.5]], "relaxed_in": "r²SCAN", "starting_structure": "a measured one from the Crystallography Open Database", "slab": {"atoms": 36, "thickness_A": 15.9, "surface_cell": {"a": 4.34, "b": 7.51, "gamma": 90.0}}}, "ground_state": {"method": "r²SCAN", "program": "dft", "energy_above_hull_meV_per_atom": 0, "magnetic_order": "none"}, "notes_on_the_results": {"notes": ["Another cut of this face gives 3.12 J/m², as the mean of its two sides."]}, "run_times": {"this_property": ["The learned potential PET-OMat, screening and relaxations of candidate slabs, 3 runs (at most 112 atoms): from 20 s (1 face) to 29 s (7 faces) on 16 vCPUs (Intel Xeon), summing to 75 s.", "r²SCAN relaxation in a fixed cell, 5 runs (cell with vacuum): from 24 s (10 atoms, 144 k-points, 4 steps) to 3.7 min (36 atoms, 45 k-points, 8 steps) on 16 vCPUs (AMD EPYC), summing to 7.6 min.", "r²SCAN single point, 4 runs (cell with vacuum): from 12 s (20 atoms, 169 k-points) to 2.8 min (36 atoms, 104 k-points) on 16 vCPUs, summing to 3.8 min.", "r²SCAN single point, 6 runs: from 6 s (2 atoms, 7,128 k-points) to 44 s (4 atoms, 3,848 k-points) on 4 vCPUs (AMD EPYC), summing to 2.3 min.", "Together these used 3.5 vCPU-hours.", "These runs were for 5 cuts of its faces together."]}}